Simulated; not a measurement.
{"formula": "MnNiAs", "space_group": "P-62m", "property": "relaxed structure and formation energy", "method": {"name": "r²SCAN", "program": "dft", "known_error": "On magnetic metals in our tests, it missed measured formation enthalpies by 0.08 eV per atom and volumes by 2% on average. Its competing phases and elements may have used any of our builds. Put on one zero, their energies agreed within 0.13 meV per atom in nine of ten, but about one magnetic run in fifty ended in another state."}, "notes": ["A learned potential took the relaxation's first steps, and DFT finished it. No distortion of lower symmetry was looked for, except any that an order of spins or orbitals brings, so the crystal may be unstable against one.", "The hull is built from a list of measured and predicted phases of these elements, in the same method. Most of those were relaxed by a learned potential and then loosely by DFT, which in a few left the potential's cell as it was.", "In our tests the cohesive energies of 22 transition metals missed by 0.4 eV per atom on average, and a compound carries its elements' errors in proportion.", "The states at the Fermi level are averaged over about 0.1 eV.", "A label such as As1 counts that element's sites, in the structure's order.", "A real form can lie above another if it is made at high pressure or temperature. DFT can also misrank two forms, as r²SCAN puts rutile above anatase, and hcp Co above bcc.", "r²SCAN can give a metal moments that are too large, or that the real one lacks, and can choose the wrong order.", "r²SCAN's large moments on Mn made several metals' volumes over 5% too large in our tests."], "caution": "Some of these results are doubtful; see the notes after them.", "structure": {"cell": {"a": 6.155, "c": 3.751}, "sites": [["Mn", "3f", 0.414, 0, 0], ["Ni", "3g", 0.7525, 0, 0.5], ["As", "1a", 0, 0, 0], ["As", "2d", "1/3", "2/3", 0.5]], "relaxed_in": "r²SCAN", "before_relaxation": {"source": "a calculated one from the Materials Project", "space_group": "P-62m", "cell": {"a": 6.155, "c": 3.751}, "sites": [["Mn", "3f", 0.4156, 0, 0], ["Ni", "3g", 0.7538, 0, 0.5], ["As", "1a", 0, 0, 0], ["As", "2d", "1/3", "2/3", 0.5]]}}, "values": {"formation_energy_eV_per_atom": -0.397, "energy_above_hull_meV_per_atom": 18, "cohesive_energy_eV_per_atom": 3.98, "band_gap_eV": 0.0, "states_at_fermi_level_per_eV_per_atom": 0.37, "unenhanced_sommerfeld_coefficient_mJ_per_K2_per_mol_of_atoms": 0.86, "density_g_per_cm3": 7.63, "volume_Å3_per_atom": 13.68, "magnetic_order": "antiferromagnetic", "kind_of_order_is_decided_in_this_method": true, "net_moment_μB_per_formula_unit": 0.0, "dimensions_of_bonding": 3, "is_polar": false, "nearest_neighbours_Å": {"Ni–As": 2.36, "Mn–As": 2.55}, "neighbours": {"Mn": "5 As (1 at 2.55 and 4 at 2.64 Å), 6 Ni (2 at 2.80 and 4 at 2.91 Å) and 4 Mn at 3.21 Å", "Ni": "4 As (2 at 2.36 and 2 at 2.42 Å), 2 Ni at 2.64 Å and 6 Mn (2 at 2.80 and 4 at 2.91 Å) [NiAs₄ tetrahedron, angles 98 to 115°]", "As1": "6 Ni at 2.42 Å and 3 Mn at 2.55 Å [AsNi₆Mn₃ tricapped trigonal prism]", "As2": "3 Ni at 2.36 Å and 6 Mn at 2.64 Å [AsNi₃Mn₆ tricapped trigonal prism]"}, "lowest_mixture_of_other_formulas": [{"formula": "Mn4Ni3As4", "space_group": "P-43m", "share_of_atoms": 0.853, "formation_energy_eV_per_atom": -0.432, "structure_is_from": "our own calculations"}, {"formula": "MnNi3", "space_group": "Pm-3m", "share_of_atoms": 0.092, "formation_energy_eV_per_atom": -0.203, "structure_is_from": "the Materials Project"}, {"formula": "Ni11As8", "space_group": "P4_12_12", "share_of_atoms": 0.055, "formation_energy_eV_per_atom": -0.309, "structure_is_from": "the Materials Project"}], "energy_above_that_mixture_meV_per_atom": 7}, "notes_on_the_results": {"notes": ["Through its 5 As, Mn shares edges with 6 Mn and 6 Ni, and corners with 10 Mn (Mn–As–Mn 120 to 139°) and 6 Ni. Through its 4 As, Ni shares edges with 6 Mn and 2 Ni, and corners with 6 Mn and 10 Ni (Ni–As–Ni 102 to 143°).", "The formation energy is relative to antiferromagnetic δ-Mn (lower in r²SCAN than its usual form), ferromagnetic fcc Ni and black As (not its usual form).", "The crystal lies 18 meV per atom above another structure of this formula, one built by analogy with a form of MnNiSb, in space group F-43m. That structure has a formation energy of −0.415 eV per atom and 14.7 Å³ per atom, and is listed with 3 atoms in its primitive cell. On its own mesh of k-points, that structure's gap is zero in r²SCAN (a full calculation may find another magnetic order, and a gap that differs by about 1 eV).", "The relaxed crystal is itself among the listed phases, one from the Materials Project, and the Materials Project or the COD lists a sample in its space group.", "A non-collinear magnetic order, of which none was calculated, is likely to be lower.", "In its magnetic order, a distortion shifts atoms by up to 0.01 Å, which is averaged out in the structure that is given."]}, "run_times": {"relaxation_and_ground_state": ["r²SCAN single point, 12 runs (spin-polarised): from 20 s (9 atoms, 96 k-points) to 2.5 min (18 atoms, 352 k-points) on 4 vCPUs, summing to 12 min.", "r²SCAN single point, 3 runs (18 atoms, spin-polarised, light settings): from 36 s (264 k-points) to 41 s (288 k-points) on 16 vCPUs, summing to 1.9 min.", "r²SCAN single point (18 atoms, 264 k-points, spin-polarised, light settings): 4 s on one H100 GPU.", "r²SCAN relaxation (9 atoms, 360 k-points, spin-polarised, 6 steps): 86 s on 4 vCPUs (Intel Xeon Platinum 8259CL).", "r²SCAN relaxation (18 atoms, 150 k-points, spin-polarised, 5 steps): 5 s on one H100 GPU.", "r²SCAN relaxation (18 atoms, 144 k-points, spin-polarised, 6 steps): 96 s on 16 vCPUs (Intel Xeon).", "r²SCAN single point with band energies (18 atoms, 352 k-points, bands at 179 k-points, spin-polarised): 3.6 min on 16 vCPUs (Intel Xeon).", "Together these used 2.8 vCPU-hours and 9 s of an H100."]}}